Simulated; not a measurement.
{"film": "amorphous In–Ga oxide (In:Ga = 1:2)", "defect": "one added H", "method": "Plane-wave PAW DFT in VASP 6.6.1, with the potentials In_d, Ga_d_GW, Zn, O and H, at 450 eV, in a periodic amorphous cell of about 72 metal atoms, made self-consistent at the one k-point (¼, ¼, ¼). Each run begins with a rough one in PBEsol, which in a charged cell gives a BRMIX warning, as it starts from neutral atoms. Every run is a single point at a structure that r²SCAN relaxed in our DFT code, in a cell that a learned potential had quenched. A defect's structure is a minimum from a search about one site. It needn't be the lowest there, nor its charge the stable one. The cell has one defect for about 100 O, and a uniform background cancels any charge. Its O are matched to the perfect film's by the least movement, which also names any vacant site, and a distance from the defect is from the nearest of that site and its H. r²SCAN and LAK are meta-GGAs, and HSE06 is a screened hybrid. A quadrupole coupling, as NMR sees it, is C_Q = eQV_zz/h, where V_zz is the largest principal value in size of the electric field gradient at the nucleus, with the atoms at rest and no spin. η is that tensor's asymmetry, from 0 to 1, and near 1 the sign of C_Q means little. Q is 2.85783 for ²H, −25.58 for ¹⁷O, 772 for ¹¹⁵In, 107 for ⁷¹Ga and 122 for ⁶⁷Zn, in mb (Pyykkö, Mol. Phys. 116, 1328, 2018), the last good to 8%. The cores are frozen, so their polarisation is left out. The atoms described are any H, any hydroxyl's O, the nearest metal to any H on metal and, where electrons are trapped, the nearby metal or pair of metals whose spheres gain most s electrons in r²SCAN. Beside an H, those must also match the metals that hold the electrons in our DFT code. If that leaves no O or no metal, the most changed one is added, which is that within 4 Å whose 1s level the defect moves most, up or down. In, Ga and Zn count as bonded to O within 2.65, 2.35 and 2.5 Å, and to H within 2.45, 2.2 and 2.25, and H to O within 1.3.", "film's_making": "The film is modelled by 8 cubic, periodic and stoichiometric cells of 180 atoms, with no surface and no hydrogen of their own. A learned potential cooled each from a melt, at 10 K/ps from 1,900 to 700 K, at no pressure. r²SCAN relaxed the cells to zero pressure, though a cube keeps a shear stress of about 1 GPa, and aged them: it put a vacancy (neutral, and +2) or a proton at each O, or a hydride beside each metal atom, relaxed, undid that and relaxed again, and kept any form that was over 0.04 eV lower with no O–O or metal–metal bond. A wider search can still find lower ones. A sputtered or ALD film isn't made so, and its structure may differ.", "known_errors": "Against PySCF's r²SCAN with all electrons in 11 small molecules, the gradients at In, Ga and Zn were on average 10 to 12% too small with the usual potentials, and 2 to 4% with semicore ones, which free the next s and p shells. With either they were about 4% too small at O, and 3% too large at H. In four cells of amorphous InGaZnO₄, semicore potentials raised In's by 10%, Ga's by 9% and Zn's by 4%. No value here is corrected for that. In five defects' cells with the usual potentials, a cutoff of 600 eV or four k-points moved an element's in r²SCAN by under 1% on average. No larger cell was tried, and no second code has repeated a film.", "lab_check": "Against seven measured couplings of Zn, Ga and O in crystalline oxides and hydroxides, r²SCAN's median miss was 20%, which misses our bar of 15%, LAK's 20% and HSE06's 18%. r²SCAN's were 20 to 26% too small at three Ga, 43% at the one Zn, and up to 17% too large at three O. With semicore potentials, which we tried afterwards, its median miss was 18%. We found none at In or H, or in a film.", "series": "Quadrupole couplings: added H atoms in amorphous In–Ga oxide (In:Ga = 1:2)", "cell": {"name": "cell 6, site 92", "atoms_with_no_defect": "In24 Ga48 O108", "side_Å": 13.07, "film's_density_g/cm³": 5.82}, "charge": "+1", "hydrogen_is": "a hydroxyl", "atoms_within_4_Å_of_the_defect_or_described_below,_by_their_numbers_in_this_cell,_xyz_in_Å": "H 180: 0.00 0.00 0.00; O 166: -0.21 0.34 0.93; O 92: 0.40 -0.77 -1.38; Ga 33: 1.48 -0.02 1.65; Ga 36: -1.22 -1.54 -1.43; O 119: -1.47 -2.06 0.31; O 116: 2.62 0.26 0.23; Ga 50: -1.77 -0.96 1.76; Ga 46: -1.79 1.96 0.50; Ga 32: 1.41 0.26 -2.44; O 146: -0.32 2.84 -0.25; O 156: -2.65 0.60 1.40; O 95: 1.48 -1.85 1.96; O 147: -2.20 -0.33 -2.29; O 88: 1.84 2.02 -2.05; Ga 28: 0.31 3.16 -1.94; O 173: 1.58 0.38 3.42; O 123: -1.12 -1.45 3.40; O 131: -3.09 2.13 -0.92; O 78: 2.15 2.88 1.44; O 144: 2.83 -2.59 -0.69; Ga 71: 3.76 -1.17 0.04; In 18: 1.60 -3.53 0.71; In 1: 3.30 2.22 -0.20", "about_this_form": ["The film doesn't go back once this defect is undone, so its changes include a lasting rearrangement."], "nuclei": [{"nucleus": "²H of atom 180", "is": "a hydroxyl's H", "neighbours_(and_how_many_O_each_metal_has)": "nearest O at 1.008 and 1.63 Å; its O has Ga at 1.87 Å (4 O), Ga at 2.20 Å (5 O), Ga at 2.31 Å (5 O)", "C_Q_MHz": {"r²SCAN": 0.174, "LAK": 0.172, "HSE06": 0.175}, "η": {"r²SCAN": 0.12, "LAK": 0.12, "HSE06": 0.12}}, {"nucleus": "¹⁷O of atom 166", "is": "a hydroxyl's O", "neighbours_(and_how_many_O_each_metal_has)": "Ga at 1.87 Å (4 O), Ga at 2.20 Å (5 O), Ga at 2.31 Å (5 O); H at 1.008 Å", "from_the_defect_Å": 1.01, "in_the_perfect_film": "Ga at 1.86 Å (4 O), Ga at 1.93 Å (4 O), Ga at 2.00 Å (5 O)", "moved_from_there_Å": 0.5, "in_the_perfect_film_in_r²SCAN": {"C_Q_MHz": 5.57, "η": 0.68}, "C_Q_MHz": {"r²SCAN": 4.47, "LAK": 4.48, "HSE06": 4.54}, "η": {"r²SCAN": 0.82, "LAK": 0.95, "HSE06": 0.78}}, {"nucleus": "⁷¹Ga of atom 36", "is": "the most changed metal within 4 Å", "neighbours": "O at 1.78, 1.79, 1.83 and 1.93 Å; nearest metal In at 3.02 Å", "from_the_defect_Å": 2.43, "in_the_perfect_film": "O at 1.79, 1.81, 1.82 and 1.93 Å; nearest metal Ga at 2.98 Å", "moved_from_there_Å": 0.9, "in_the_perfect_film_in_r²SCAN": {"C_Q_MHz": 24.6, "η": 0.47}, "C_Q_MHz": {"r²SCAN": 29.7, "LAK": 29.8, "HSE06": 30.8}, "η": {"r²SCAN": 0.17, "LAK": 0.18, "HSE06": 0.17}}], "other_atoms_within_4_Å": {"columns": "the atom (and its neighbours), its distance from the defect in Å, C_Q in MHz in the perfect film in r²SCAN, the same here in r²SCAN, LAK and HSE06, and η here in r²SCAN", "rows": ["O 92 (Ga2) 1.63 5.54 -5.41 -5.12 -5.63 0.50", "Ga 33 (4 O) 2.21 -12.2 -15.5 -15.6 -16.3 0.29", "O 119 (InGa2) 2.55 5.19 5.25 4.90 5.47 0.54", "O 116 (InGa2) 2.65 5.19 5.68 5.39 5.87 0.23", "Ga 50 (5 O, was 4 O) 2.67 22.2 25.2 25.8 26.1 0.38", "Ga 46 (5 O) 2.70 -16.4 28.7 28.9 29.4 0.84", "Ga 32 (4 O) 2.83 19.9 19.5 19.5 20.2 0.33", "O 146 (InGa2) 2.87 5.04 5.20 4.89 5.40 0.66", "O 156 (InGa2) 3.06 5.07 5.16 4.77 5.43 0.48", "O 95 (In2Ga) 3.07 5.46 5.33 4.89 5.58 0.16", "O 147 (In2Ga) 3.20 5.56 5.00 4.63 5.25 0.09", "O 88 (InGa3) 3.41 -3.40 2.97 2.84 3.06 0.86", "Ga 28 (4 O) 3.73 10.1 -9.9 -10.0 -10.4 0.94", "O 173 (InGa2) 3.78 4.80 4.37 4.07 4.54 0.75", "O 123 (In2Ga2) 3.86 -2.40 -2.62 -2.46 -2.76 0.56", "O 131 (InGa3) 3.86 -2.40 -2.41 -2.27 -2.50 0.28", "O 78 (In2Ga) 3.87 4.07 3.62 3.32 3.83 0.21", "O 144 (InGa2) 3.90 4.83 5.58 5.23 5.78 0.49", "Ga 71 (4 O) 3.94 21.2 21.4 21.4 22.0 0.43", "In 18 (5 O, was 6 O) 3.95 175 282 279 295 0.29", "In 1 (6 O) 3.99 -248 -272 -270 -287 0.62"]}, "run_times": ["r²SCAN ground state, with core levels and field gradients, in VASP, 2 runs (180 to 181 atoms): 702 to 742 s each on 16 vCPUs (AMD EPYC, Intel Xeon).", "LAK ground state, with core levels and field gradients, in VASP (181 atoms): 939 s on 16 vCPUs (AMD EPYC).", "HSE06 ground state, with core levels and field gradients, in VASP (181 atoms): 5,062 s on 16 vCPUs (AMD EPYC)."]}